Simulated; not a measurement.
{"film": "amorphous In–Ga oxide (In:Ga = 1:2)", "defect": "one H in an oxygen vacancy", "series": "Single H atoms in oxygen vacancies in amorphous In–Ga oxide (In:Ga = 1:2), from site to site", "method": "Plane-wave PAW DFT in our DFT code, at the one k-point (¼, ¼, ¼) and at the film's own fixed lattice. r²SCAN found the structures, with the middle of a smooth cutoff at 330 eV in the searches and then at 540 eV. HSE06, DD-PBE0 and HISS are single points at those structures, at 510 eV. DD-PBE0 has 1/ε∞ = 0.284 of exact exchange, by the film's calculated ε∞, and HISS is a double range-separated hybrid. An even number of electrons was relaxed without spin, and then tested for a lower magnetic state in r²SCAN, but in the hybrids only at saddles with a narrow gap. \"HSE06, relaxed\" is no single point, but has each structure converged again in HSE06. At each charge DFT relaxed starting structures about the site, and for a full shell that stayed there a learned potential proposed more. The lowest form at the site was taken, which needn't be the lowest in the cell. Where hops were searched, it then settled, step by step, into any lower minimum that it reaches with its electrons kept, either over less than 0.2 eV or, if that minimum is no hop away, by a way no higher than its lowest hop. Values are for the settled form unless they say otherwise. Only forms with the H on metal were searched, and a hydroxyl beside trapped electrons may lie lower. Further electrons count as the defect's if a metal within 4.2 Å of the H has a good share of them, so their trap may be a new bond beside it. Some starts at −1 moved metals or an O by 1 to 3 Å to make room for one, and how fast such a form arises is unknown. The learned potential followed up only the first round of those starts, and only where that gave a new or lower form. A formation energy has the Fermi level at the conduction edge, counts O from ½O₂ and H from ½H₂ at rest, and has Kumagai and Oba's correction for a charge's images. A level (q/q′) is the Fermi level at which those charges tie. Levels are counted from the same method's conduction edge in the perfect cell, with its atoms at rest, so a negative one is in the gap and a positive one in the band. That edge is at Γ, from a 2×2×2 mesh. Electrons that spread over more than a quarter of the atoms are the band's, and give no value. Atoms' shares and charges, lengths and harmonic wavenumbers are r²SCAN's. A free energy adds the ideal gas and three modes for each atom that comes or goes, and no other change in the film's vibrations or edges. To see whether the glass itself had relaxed, each full shell's form was undone, with any missing O put back in the best of up to 25 holes. A form one hop away wasn't, and may include such a gain. It's the end of one of the lowest few hops, and others may end lower. In, Ga and Zn count as bonded to O within 2.65, 2.35 and 2.5 Å, and to H within 2.45, 2.2 and 2.25. A bond to O is broken or made if it passes that by 0.15 Å on both sides. Coordinates are in Å from the O, the vacant site, the H or the middle of two H.", "film's_making": "The film is modelled by 8 cubic, periodic and stoichiometric cells of 180 atoms, with no surface and no hydrogen of their own. A learned potential cooled each from a melt, at 10 K/ps from 1,900 to 700 K, at no pressure. r²SCAN relaxed the cells to zero pressure, though a cube keeps a shear stress of about 1 GPa, and aged them: it put a vacancy (neutral, and +2) or a proton at each O, or a hydride beside each metal atom, relaxed, undid that and relaxed again, and kept any form that was over 0.04 eV lower with no O–O or metal–metal bond. A wider search can still find lower ones. A sputtered or ALD film isn't made so, and its structure may differ.", "known_errors": "At 34 sites r²SCAN's search was repeated with twice the effort and another seed. Of their 60 forms, 49 kept their energy within 0.05 eV. Seven came out lower, by up to 0.4 eV (about 30% of r²SCAN's gap), and four higher, by up to 0.75. Forms in five compositions were relaxed again in cells eight times as large, in r²SCAN at the lower cutoff and with no new search. Some bare vacancies then gave their electrons to the band, and fell by 0.4 to 1.5 eV (30% of r²SCAN's gap or more), so the small cell can hold forms that a film wouldn't. They were all three neutral ones whose filled level lay within 0.3 eV of the conduction edge, three of 13 from there to 0.7, and seven of nine at +1 within 0.6, but none of 13 deeper forms. With electrons kept at the defect, 39 levels moved by 0.05 eV (root mean square; 4% of that gap), and 81 formation energies by 0.06, but 20 others, in which more than five atoms move over 0.5 Å, by 0.18 (15%). At the same structures, 16 r²SCAN levels differed in VASP by 0.04 eV, and 40 formation energies by 0.07 (root mean squares; 3 and 5% of the gap). From each method's conduction edge, 29 levels lay on average 0.57 eV higher in r²SCAN than in the RPA with G₀W₀'s edge, and 0.40 higher in HSE06 (19 and 14% of G₀W₀'s gap). DD-PBE0's and HISS's differed from the RPA's by 2 and 5% of it (root mean squares), though their gaps are 17% wider. Those tests were made before starts that rearrange the film were added at −1. With about twice the starts, that form's energy then stayed within 0.05 eV at 11 of 16 sites, fell at two, by up to 0.7 eV (about half of r²SCAN's gap), and rose at three, by up to 0.5. In cells eight times as large, 20 forms with two electrons trapped beside one H were relaxed again too. Five of the nine whose filled level lay over r²SCAN's conduction edge or within 0.3 eV of it gave them to the band, but none of 11 deeper ones. With their electrons kept, their levels moved by 0.05 eV (root mean square; 3% of r²SCAN's gap). ", "lab_check": "We found no measured thermodynamic level or formation energy of this defect in an amorphous film, so those and their trends with composition are unchecked. In crystalline ZnO, r²SCAN makes H on an O site a shallow donor, as is observed. Five of hydrogen's harmonic wavenumbers in crystalline ZnO and In₂O₃ were 5.3% from measured ones in r²SCAN (root mean square, with the stretches' anharmonicity taken out), which just misses our bar of 5%. This defect's two were 8% low and 5% high. HSE06's gap of amorphous InGaZnO₄ is 21% under measured ones, and DD-PBE0's and HISS's are 8 to 9% over.", "cell": {"atoms": "In24 Ga48 O108", "side_Å": 13.1, "film's_density_g/cm³": 5.82}, "site": "cell 2, site 166 (Ga4), an O that was chosen at random, apart from its cell's others", "that_O_in_the_perfect_film": {"its_metals_(and_how_many_O_each_has)": "Ga at 1.88 Å (4 O), Ga at 1.94 Å (5 O), Ga at 2.03 Å (5 O), Ga at 2.07 Å (6 O)", "Bader_charge_e": -1.35, "electron's_potential_energy_over_the_mean_at_O_eV": -0.09, "atoms_within_3.5_Å_xyz": "O 0.00 0.00 0.00; Ga 0.54 1.77 0.29; Ga -1.21 0.42 -1.45; Ga -0.05 -0.99 1.77; Ga 0.87 -1.63 -0.93; O -0.94 -1.43 -1.75; O -0.53 2.23 -1.19; O 0.60 -2.42 0.76; O 1.26 0.39 2.25; O -1.87 -0.87 2.03; O 2.31 1.73 -0.21; O -0.40 2.43 1.70; O 1.48 -0.20 -2.60; O 2.79 -1.22 -0.38; O -2.94 0.50 -0.75; Ga -3.12 0.09 1.07; Ga 3.28 0.33 0.50"}, "cell's_gap_eV": {"r²SCAN": 1.99, "HSE06": 3.05, "DD-PBE0": 4.08, "HISS": 4.0, "HSE06, relaxed": 3.09}, "calculated_static_permittivity_in_the_correction": 12.8, "charges": [{"charge": "+1", "starting_structures": "27", "hydrogen_is": "H on metal", "hydrogen": [{"nearest_O_Å": 2.309, "its_metals": "Ga at 1.72 Å (4 O), Ga at 1.82 Å (4 O)", "Bader_charge_e": -0.54}], "from_the_chosen_site_Å": 0.32, "film's_change": {"furthest_move": "O by 0.32 Å", "bonds_made": "1 In–O and 1 Ga–O"}, "atoms_within_3.5_Å_xyz": "H 0.00 0.00 0.00; Ga 0.72 1.51 0.38; Ga -0.96 0.35 -1.51; Ga 0.22 -1.21 1.88; O -0.54 -1.48 -1.68; O -0.25 2.08 -1.19; O 1.31 0.32 2.05; Ga 1.27 -1.90 -1.02; O 0.89 -2.46 0.72; O -1.59 -1.04 1.97; O -2.69 0.34 -0.82; O 2.45 1.44 -0.24; O -0.20 2.37 1.69; Ga -2.85 -0.05 1.02; O 1.79 -0.43 -2.60; O 3.10 -1.41 -0.41", "H's_wavenumbers_cm⁻¹": [1510, 1283, 637], "formation_energy_eV": {"r²SCAN": 3.6, "HSE06": 3.61, "DD-PBE0": 4.08, "HISS": 4.2, "HSE06, relaxed": 3.64}, "of_which_the_images'_correction_in_r²SCAN_eV": 0.09, "a_lower_form_one_hop_away": {"hop": "from H on metal to a hydroxyl", "barrier_in_r²SCAN_eV": 1.74, "formation_energy_eV": {"r²SCAN": 3.13, "HSE06": 3.14, "DD-PBE0": 3.63, "HISS": 3.81, "HSE06, relaxed": 3.18}}, "to_add_for_a_free_energy_eV": {"for its H, against 0.05 bar of H₂": {"100 °C": 0.33, "250 °C": 0.45}, "note": "Those two gases can't be in equilibrium together. In H₂, water sets a far lower potential for O, which wasn't calculated."}}, {"charge": "0", "starting_structures": "12, of which 8 gave electrons to the conduction band", "hydrogen_is": "H on metal", "hydrogen": [{"nearest_O_Å": 2.431, "its_metals": "Ga at 1.66 Å (3 O), Ga at 1.86 Å (4 O)", "Bader_charge_e": -0.42}], "trapped_electrons": {"of_the_highest_filled_level": "Ga with 3 O has 27% (and gains 0.52 e), Ga with 3 O has 9% (and gains 0.38 e)", "closest_of_those_metals": "Ga–Ga at 2.66 Å, against 3.18 in the perfect film"}, "from_the_chosen_site_Å": 0.89, "film's_change": {"furthest_move": "O by 1.50 Å", "move_over_0.5_Å": "16 O, 6 Ga and 1 In", "bonds_broken": "3 In–O and 7 Ga–O", "bonds_made": "6 In–O and 6 Ga–O"}, "trapped_electrons'_Kohn–Sham_level_eV": {"r²SCAN": -0.47, "HSE06": -1.09, "DD-PBE0": -2.04, "HISS": -1.77, "HSE06, relaxed": -0.95}, "formation_energy_eV": {"r²SCAN": 5.19, "HSE06": 5.16, "DD-PBE0": 5.24, "HISS": 5.49, "HSE06, relaxed": 5.15}}, {"charge": "−1", "starting_structures": "108, of which 58 gave electrons to the conduction band and 2 trapped their charge elsewhere in the film", "hydrogen_is": "H on metal", "hydrogen": [{"nearest_O_Å": 2.323, "its_metals": "Ga at 1.66 Å (3 O), Ga at 2.09 Å (3 O), Ga at 2.18 Å (4 O)", "Bader_charge_e": -0.53}], "trapped_electrons": {"of_the_highest_filled_level": "Ga with 3 O has 19% (and gains 0.66 e), Ga with 3 O has 16% (and gains 0.65 e)", "closest_of_those_metals": "Ga–Ga at 2.39 Å, against 3.18 in the perfect film"}, "from_the_chosen_site_Å": 0.31, "film's_change": {"furthest_move": "O by 1.42 Å", "move_over_0.5_Å": "11 O, 1 In and 4 Ga", "bonds_broken": "3 In–O and 6 Ga–O", "bonds_made": "6 In–O and 3 Ga–O"}, "atoms_within_3.5_Å_xyz": "H 0.00 0.00 0.00; Ga 0.35 1.62 -0.13; Ga -1.75 0.23 -1.13; Ga -0.12 -1.22 1.80; O -0.72 -1.25 -1.82; Ga 0.93 -1.93 -1.07; O 1.14 0.15 2.11; O -0.84 1.90 -1.55; O 0.49 -2.52 0.62; O 2.12 1.51 -0.61; O -0.39 2.30 1.40; O -1.90 -1.05 2.12; O 2.69 -1.33 -0.64; Ga -2.96 -0.04 0.91; Ga 3.19 0.25 0.22", "H's_wavenumbers_cm⁻¹": [1544, 1039, 710], "trapped_electrons'_Kohn–Sham_level_eV": {"r²SCAN": -1.09, "HSE06": -1.83, "DD-PBE0": -2.8, "HISS": -2.56, "HSE06, relaxed": -1.8}, "formation_energy_eV": {"r²SCAN": 4.96, "HSE06": 4.61, "DD-PBE0": 4.2, "HISS": 4.48, "HSE06, relaxed": 4.58}, "of_which_the_images'_correction_in_r²SCAN_eV": 0.1, "to_add_for_a_free_energy_eV": {"note": "Those two gases can't be in equilibrium together. In H₂, water sets a far lower potential for O, which wasn't calculated."}}], "level_(+1/−1)_from_the_conduction_edge_eV": {"r²SCAN": 0.68, "HSE06": 0.5, "DD-PBE0": 0.06, "HISS": 0.14, "HSE06, relaxed": 0.47}, "that_level_with_the_lower_forms_one_hop_away_eV": {"r²SCAN": 0.92, "HSE06": 0.73, "DD-PBE0": 0.29, "HISS": 0.33, "HSE06, relaxed": 0.7}, "stable_charge_at_the_conduction_edge,_before_any_hop": {"r²SCAN": "+1", "HSE06": "+1", "DD-PBE0": "+1", "HISS": "+1", "HSE06, relaxed": "+1"}, "those_methods_agree_on_it": true, "formation_energy_of_this_site's_vacancy_with_no_H,_before_any_settling_elsewhere,_by_charge_eV": {"+2": {"r²SCAN": 3.78, "HSE06": 3.95, "DD-PBE0": 4.86, "HISS": 4.88, "HSE06, relaxed": 3.99}, "0": {"r²SCAN": 3.73, "HSE06": 3.64, "DD-PBE0": 3.73, "HISS": 4.07, "HSE06, relaxed": 3.64}}, "energy_of_filling_it_from_H₂,_for_each_H,_with_electrons_at_the_conduction_edge_eV": {"from charge 0 to +1": {"r²SCAN": -0.13, "HSE06": -0.02, "DD-PBE0": 0.35, "HISS": 0.13, "HSE06, relaxed": 0.01}, "from charge +2 to +1": {"r²SCAN": -0.18, "HSE06": -0.33, "DD-PBE0": -0.78, "HISS": -0.69, "HSE06, relaxed": -0.35}}, "notes": ["At charge 0, in r²SCAN, the highest filled level lies over the conduction edge or within 0.6 eV of it, so in a larger cell the band may take its electrons.", "At charge −1, the film doesn't go back once the defect is undone, but in r²SCAN stays 0.68 eV over where it began."], "note_on_the_runs": "A run of rough relaxations has up to four, with the time of all and the steps of the longest.", "run_times": ["rough r²SCAN relaxations of a search, in our DFT code, 70 runs (180 atoms): 131 to 2,256 s each on 4 vCPUs (AMD EPYC, AMD EPYC 9755, Intel Xeon).", "relaxations with a learned potential, and not DFT, 2 runs (180 atoms): 7 to 11 s each on one shared H100.", "r²SCAN relaxation and single point, in our DFT code, 6 runs (180 atoms): 170 to 720 s each on 8 vCPUs (AMD EPYC, AMD EPYC 9755, Intel Xeon).", "single points in HSE06, DD-PBE0, HISS, with the search for lower states, in our DFT code, 5 runs (180 atoms): 41 to 145 s each on one H100.", "HSE06 relaxation and single point, in our DFT code, 5 runs (180 atoms): 24 to 70 s each on one H100.", "r²SCAN force constants by finite differences, in our DFT code, 3 runs (180 atoms): 189 to 826 s each on 8 vCPUs (AMD EPYC, AMD EPYC 9755, Intel Xeon).", "the molecule O₂ in each method, in our DFT code (2 atoms): 44 s on one H200.", "the molecule H₂ in each method, in our DFT code (2 atoms): 43 s on one H200.", "rough r²SCAN relaxations of a search, in our DFT code (180 atoms): 43 s on 8 vCPUs (AMD EPYC).", "single points in r²SCAN, HSE06, DD-PBE0, HISS, with the search for lower states, in our DFT code (180 atoms): 136 s on one H100.", "single points in HSE06, with the search for lower states, in our DFT code (180 atoms): 40 s on one H100."]}